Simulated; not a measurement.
{"material": "amorphous Ta₅₆Ga₃₀Hf₁₄ oxide", "nominal_atomic_percent": {"Ga": 9.58, "Hf": 4.47, "O": 68.05, "Ta": 17.89}, "how_its_cells_were_made": "The learned potential PET-MAD-S 1.6 cooled 6 melts of about 100 atoms (starting temperature 4100 to 4500 K) at 90 to 98 K/ps, with its pressure corrected to DFT's, to 45% of their starting temperature, and then to 300 K in a few ps. VASP, in r²SCAN+rVV10 without spin, then relaxed each glass's atoms and volume at 0 K. Springs kept the hot anions from pairing. So fast a quench leaves more disorder than a real glass has, and the composition may really crystallise or unmix.", "cells": 6, "density": {"method": "The volume that VASP's r²SCAN+rVV10 gave after the learned potential's quench.", "known_error": "It was 4% from the measured density (root mean square) in 45 oxide glasses and dense films.", "g_per_cm3": 7.08}, "thermal_conductivity": {"method": "Calculated by the harmonic theory of Allen and Feldman, in r²SCAN+rVV10 without spin, by our plane-wave PAW DFT code. That relaxed each cell's atoms again at its volume, to 0.003 eV/Å, and found its force constants by perturbation theory, at 500 eV and Γ. They were interpolated to 4×4×4 wavevectors, with the long-ranged forces of the Born charges. A mode's diffusivity sums its couplings to the others by the heat flux, and we gave that sum's delta function a Gaussian's standard deviation of 1.1 meV, which is four spacings of the lower half of the modes. The modes have Bose–Einstein statistics, and the structure is frozen at every temperature. Anharmonicity, the long free paths of sound waves, any electrons' heat and a film's interfaces are left out.", "known_error": "It usually reads low, and it failed its check on films. For about 55 bulk oxide glasses at room temperature, it gave a median 0.8 of the measured value, and 0.65 to 1.1 for eight in ten. About a quarter of those were measured as diffusivities, which we multiplied by our own heat capacities. For 19 oxide and nitride films the median was 0.8 too, but that range was 0.5 to 1.6, and it predicted the changes between one laboratory's films no better than assuming none. In–Zn and In–Ga–Zn oxides read 0.45 to 0.75, and no oxide of Hf or Zr could be checked. Other temperatures are nearly unchecked, and the cold values can be much lower still, as Si₃N₄'s was at 100 K.", "numerical_tests": "In tests on three to fourteen oxide cells each, other k-points, a higher cutoff or HSE06 moved the value at 300 K by under 2%. Twice the atoms moved Al₂O₃'s by 2%, and SiO₂'s by −1 ± 8%. VASP's force constants, with our own sum, agreed within 3% in two cells.", "cautions": ["Some of these results are doubtful; see the notes after them."], "at_300_k_w_per_m_k": 0.662, "its_standard_error_over_the_cells": 0.01, "by_cell_at_300_k_w_per_m_k": {"1": 0.645, "2": 0.647, "3": 0.663, "4": 0.705, "5": 0.619, "6": 0.696}, "thermal_diffusivity_at_300_k_mm2_per_s": 0.294, "by_temperature_w_per_m_k": {"100 K": 0.349, "150 K": 0.465, "200 K": 0.551, "250 K": 0.615, "300 K": 0.662, "400 K": 0.726, "500 K": 0.763, "600 K": 0.786}, "notes_on_the_results": {"cautions": ["In cell 1, some interpolated modes away from Γ are imaginary, and are left out."]}}, "minimum_thermal_conductivity": {"method": "Cahill and Pohl's formula, for comparison, with the speeds of sound from Voigt's averages of VASP's r²SCAN+rVV10 elastic constants. For those a learned potential proposed how the ions follow a strain.", "known_error": "For about 75 oxides and nitrides, the value at 300 K was a median 1.0 times the measured one, and 0.7 to 1.6 for eight in ten. Such cells' Young's moduli average about a fifth under the measured ones, so the speeds are probably a tenth low.", "longitudinal_and_transverse_speeds_km_per_s": [4.11, 2.3], "at_300_k_w_per_m_k": 0.79, "at_high_temperature_w_per_m_k": 0.85}, "thermodynamics": {"method": "Our harmonic sums over the same r²SCAN+rVV10 modes of our DFT code, at constant volume.", "known_error": "They weren't checked against measurements. They leave out anharmonicity, expansion, the glass transition and the configurational entropy.", "heat_capacity_j_per_g_k": {"100 K": 0.138, "150 K": 0.202, "200 K": 0.251, "250 K": 0.289, "300 K": 0.318, "400 K": 0.356, "500 K": 0.378, "600 K": 0.392}, "vibrational_entropy_at_300_k_j_per_k_and_mole_of_atoms": 20.2, "zero_point_energy_mev_per_atom": 71.4}, "vibrations": {"method": "Our sums over the same harmonic r²SCAN+rVV10 modes and Allen–Feldman diffusivities of our DFT code, with the cells pooled. A participation ratio is 1 where all atoms share a mode's energy equally.", "known_error": "They weren't checked against measurements. In four cells of various glasses, VASP's wavenumbers agreed within about 5 cm⁻¹ (root mean square). So small a cell describes the lowest band poorly, and overstates a localised mode's participation ratio.", "columns": ["per cent of the modes", "their mean diffusivity in mm²/s", "per cent of the conductivity at 300 K", "their mean participation ratio at Γ", "per cent of the infrared intensity at Γ, by the Born charges of every cell"], "by_wavenumber_per_cm": {"0 to 100": [10.6, 0.498, 24.1, 0.25, 0.6], "100 to 200": [18.6, 0.319, 26.1, 0.35, 4.2], "200 to 300": [16.1, 0.264, 17.4, 0.38, 11.1], "300 to 400": [13.0, 0.244, 11.6, 0.33, 14.5], "400 to 500": [11.3, 0.188, 6.8, 0.24, 14.1], "500 to 600": [9.0, 0.191, 4.6, 0.19, 18.8], "600 to 700": [7.6, 0.262, 4.3, 0.2, 18.5], "700 to 800": [5.8, 0.306, 3.1, 0.19, 11.1], "800 to 900": [4.5, 0.248, 1.5, 0.16, 4.7], "900 to 1000": [3.3, 0.137, 0.5, 0.09, 2.4], "1000 to 1100": [0.2, 0.013, 0.0, 0.02, 0.1]}}, "dielectric_response": {"method": "Perturbation theory in r²SCAN+rVV10 by our DFT code, on a shifted 2×2×2 mesh, with the ions' part from the harmonic modes at Γ. One soft mode can dominate that part in a cell, so these are medians over every cell.", "known_error": "These weren't themselves checked against measurements. In 356 oxide cells both constants were a median 2% above those of a method in VASP, whose static constant erred by about 25% against measured oxides. That one was 1.6 to 1.8 times too high for five of nine films with much La or Zr, and only 0.4 to 0.6 of the four highest measured constants, those of Nb₂O₅, SrTa₂O₆, LaLuO₃ and a bismuth borate.", "electronic_dielectric_constant": 3.94, "static_dielectric_constant": 15.5, "mean_born_charges_e": {"Ga": 3.22, "Hf": 5.03, "O": -2.3, "Ta": 5.73}}, "run_times": ["r²SCAN+rVV10 relaxation, perturbation theory with a field and Allen–Feldman sums in our DFT code, 6 runs (97 to 104 atoms): 563 to 714 s each on 16 vCPUs (AMD EPYC)."]}